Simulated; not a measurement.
{"formula": "BaCu3Se3", "space_group": "Pm-3n", "property": "optical response and colour of a metal", "method": {"name": "r²SCAN", "program": "dft", "known_error": "In our tests on 21 metals, its reflectance near 633 nm missed the measured one by 4 percentage points in the median, but by 19 to 28 in copper, TiN and AuAl₂, and in an earlier test by 38 in VN."}, "notes": ["The spectrum is that of independent particles, without local fields or spin–orbit coupling. The free electrons' damping isn't calculated, but taken as 0.1 eV. The transitions between bands are smeared by 0.1 eV, and their lifetimes, which would smooth peaks and dips, are left out.", "A reflectance is a flat surface's at normal incidence, and the colour is that of its mirror reflection in daylight. They and ε are means over polarisations. The film is free-standing and has that mean ε, and the sunlight is AM1.5G. The sphere is far smaller than the wavelength, and a value for a range is a mean over photon energy.", "r²SCAN puts the filled d bands of Cu too high, so any transitions from them begin too low, in a true metal by some tenths of an eV.", "The lowest plasmon is taken as the first energy at which ε₁ rises through zero with an ε₂ under 2, or under 5 if that zero is sharp. The strongest peak of energy loss can lie far higher. Over 8 eV ε₁ often grazes zero, so the plasmon can be many eV wide, and another zero could have counted. Its energy hasn't been tested against measurement."], "structure": {"cell": {"a": 6.778}, "sites": [["Ba", "2a", 0, 0, 0], ["Cu", "6c", 0.25, 0, 0.5], ["Se", "6d", 0.25, 0.5, 0]], "relaxed_in": "r²SCAN", "starting_structure": "a calculated one from the Alexandria database"}, "values": {"unscreened_plasma_energy_of_free_electrons_eV": 2.79, "lowest_plasmon_eV": 13.9, "interband_onset_eV": null, "reflectance_percent": {"450 nm": 31, "550 nm": 21, "633 nm": 14, "650 nm": 13}, "permittivity_at_633_nm": {"ε1": 4.8, "ε2": 0.72}, "interband_ε2": {"0.5 eV": 20, "0.75 eV": 18, "1 eV": 5.0, "1.25 eV": 3.3, "1.5 eV": 1.5, "2 eV": 0.54, "3 eV": 7.7, "5 eV": 5.1}, "colour_CIELAB": {"L*": 53, "a*": -4, "b*": -16, "C*": 17}, "sunlight_absorbed_by_an_opaque_piece_percent": 68, "daylight_through_a_10_nm_film_percent": 82, "absorption_of_a_small_sphere_in_water_um2_per_um3": {"400 to 700 nm": 3.7, "700 to 1350 nm": 17}, "mean_interband_ε2_from_800_to_2500_nm": 9.1}, "ground_state": {"method": "r²SCAN", "program": "dft", "energy_above_hull_meV_per_atom": 16, "magnetic_order": "none"}, "notes_on_the_results": {"notes": ["The mean ε₁ first rises through zero at 1.41 eV, but with an ε₂ of 2.3 that is too damped to count as a plasmon. With such a loss a zero counts only if its width is under a fifth of its energy, and this one's width is 0.41 eV. The lowest zero that is sharp, or has little loss, is the plasmon at 13.90 eV.", "Up to 8 eV, the mean ε₂ of the transitions between bands has local peaks of 21 at 0.6 eV, 12 at 3.3 eV and 7.3 at 6.8 eV. It is already over 1 at 0.3 eV, the lowest energy that is looked at, so no onset is given. But it falls under 1 higher up. Counting only energies below 5 eV, it stays there longest from 1.81 eV, and that stretch ends at 2.44 eV. A clear window, in which it stays under 1 just above the plasmon, is looked for only where the plasmon lies under 5 eV.", "Between 0.5 and 5 eV, a small sphere of it in water absorbs with its most prominent peak at 1.18 eV, where its cross-section for each volume is 30 μm² per μm³ and ε is −2.5 + 4.0i. By 5 eV that cross-section has risen further, to 55. The sphere's plasmon needs ε₁ near −3.5 and a small ε₂."]}, "run_times": {"this_property": ["r²SCAN single point with independent-particle optics (14 atoms, 256 k-points, 214 bands, k·p interpolation between the k-points): 2.1 min on 4 vCPUs (Intel Xeon)."]}}